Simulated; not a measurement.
{"material": "amorphous In₅₆Si₂₅Sn₁₁Zn₈ oxide", "nominal_atomic_percent": {"In": 21.21, "O": 62.12, "Si": 9.47, "Sn": 4.17, "Zn": 3.03}, "how_its_cells_were_made": "The learned potential PET-MAD-S 1.6 cooled 6 melts of about 102 atoms (starting temperature 3400 to 3800 K) at 75 to 84 K/ps, with its pressure corrected to DFT's, to 45% of their starting temperature, and then to 300 K in a few ps. VASP, in r²SCAN+rVV10 without spin, then relaxed each glass's atoms and volume at 0 K. Springs kept the hot anions from pairing. So fast a quench leaves more disorder than a real glass has, and the composition may really crystallise or unmix.", "cell": "Number 3 of 6. One cell's values scatter about the glass's.", "atoms_in_the_cell": {"In": 22, "O": 64, "Si": 9, "Sn": 5, "Zn": 3}, "structure": {"method": "A learned potential's quench, last relaxed in r²SCAN+rVV10 by our DFT code.", "cubic_cell_side_angstrom": 10.972, "positions_angstrom": {"In": [[5.46, 0.45, 5.58], [6.05, 6.63, 6.3], [5.46, 4.06, 4.3], [3.05, 9.05, 7.21], [7.82, 9.56, 4.22], [2.59, 8.35, 1.86], [10.52, 0.99, 5.08], [7.17, 2.32, 2.17], [7.94, 9.07, 7.55], [10.64, 8.1, 2.83], [0.48, 3.29, 7.45], [9.08, 7.94, 10.81], [5.26, 10.43, 2.22], [4.9, 5.46, 0.95], [1.91, 4.71, 10.31], [9.69, 6.03, 6.95], [10.88, 9.97, 8.86], [5.61, 8.52, 10.4], [8.1, 5.48, 1.86], [2.53, 2.98, 4.57], [10.68, 3.39, 2.12], [2.77, 5.97, 7.19]], "O": [[5.87, 8.75, 3.46], [8.3, 0.88, 1.17], [3.48, 4.56, 8.55], [9.33, 4.69, 3.39], [9.87, 8.04, 7.45], [4.0, 3.14, 3.17], [4.38, 7.43, 7.23], [8.36, 5.93, 10.42], [1.69, 1.04, 4.47], [4.17, 6.9, 2.4], [9.3, 10.12, 10.83], [0.27, 1.65, 0.73], [10.41, 7.15, 4.8], [4.69, 2.31, 5.59], [3.54, 10.37, 5.61], [9.99, 3.01, 5.3], [3.27, 10.22, 3.03], [2.31, 2.74, 6.67], [5.62, 4.49, 6.54], [6.58, 0.26, 3.9], [8.66, 3.54, 1.07], [3.47, 4.15, 0.5], [5.69, 6.35, 10.09], [6.57, 6.93, 1.68], [9.47, 6.99, 1.58], [1.09, 9.94, 7.16], [1.29, 0.13, 9.78], [6.96, 0.48, 9.77], [6.3, 10.62, 7.29], [1.13, 9.55, 4.37], [7.88, 1.93, 7.17], [10.57, 1.42, 7.24], [9.93, 4.47, 8.35], [4.96, 1.69, 8.43], [5.97, 6.18, 4.23], [1.34, 2.81, 9.48], [9.55, 10.12, 5.46], [1.1, 4.12, 3.51], [1.42, 6.23, 8.88], [7.28, 8.29, 5.8], [10.96, 4.46, 0.26], [0.04, 8.19, 9.98], [7.18, 4.13, 9.24], [2.51, 8.67, 9.22], [6.26, 4.3, 2.08], [2.87, 1.32, 0.22], [4.71, 10.14, 9.19], [0.69, 9.54, 1.56], [1.83, 7.54, 6.08], [6.77, 9.73, 0.79], [3.09, 5.12, 5.22], [9.36, 2.01, 9.49], [2.16, 6.95, 0.24], [7.42, 6.41, 7.93], [7.42, 3.07, 4.19], [9.05, 10.69, 8.22], [1.44, 7.03, 2.97], [10.14, 1.46, 3.07], [4.09, 9.26, 0.69], [7.51, 8.55, 9.52], [5.51, 1.35, 1.44], [0.59, 5.17, 6.37], [8.28, 4.91, 5.87], [9.2, 9.61, 2.71]], "Si": [[5.64, 7.23, 3.0], [1.53, 7.53, 9.85], [2.42, 10.55, 4.37], [1.41, 1.56, 10.52], [5.76, 0.33, 8.69], [8.79, 3.87, 4.69], [7.76, 10.8, 0.06], [9.11, 1.35, 8.02], [7.07, 5.76, 9.38]], "Sn": [[10.25, 0.05, 1.62], [4.17, 3.16, 7.36], [1.28, 5.89, 4.57], [0.09, 8.73, 5.91], [9.28, 3.89, 10.15]], "Zn": [[3.11, 10.43, 10.37], [7.33, 3.72, 7.28], [3.93, 2.46, 1.36]]}}, "density": {"method": "The volume that VASP's r²SCAN+rVV10 gave after the learned potential's quench.", "known_error": "It was 4% from the measured density (root mean square) in 45 oxide glasses and dense films.", "g_per_cm3": 5.77}, "thermal_conductivity": {"method": "Calculated by the harmonic theory of Allen and Feldman, in r²SCAN+rVV10 without spin, by our plane-wave PAW DFT code. That relaxed the cell's atoms again at its volume, to 0.003 eV/Å, and found its force constants by perturbation theory, at 500 eV and Γ. They were interpolated to 4×4×4 wavevectors, with the long-ranged forces of the Born charges. A mode's diffusivity sums its couplings to the others by the heat flux, and we gave that sum's delta function a Gaussian's standard deviation of 1.1 meV, which is four spacings of the lower half of the modes. The modes have Bose–Einstein statistics, and the structure is frozen at every temperature. Anharmonicity, the long free paths of sound waves, any electrons' heat and a film's interfaces are left out.", "known_error": "It usually reads low, and it failed its check on films. For about 55 bulk oxide glasses at room temperature, it gave a median 0.8 of the measured value, and 0.65 to 1.1 for eight in ten. About a quarter of those were measured as diffusivities, which we multiplied by our own heat capacities. For 19 oxide and nitride films the median was 0.8 too, but that range was 0.5 to 1.6, and it predicted the changes between one laboratory's films no better than assuming none. In–Zn and In–Ga–Zn oxides read 0.45 to 0.75, and no oxide of Hf or Zr could be checked. Other temperatures are nearly unchecked, and the cold values can be much lower still, as Si₃N₄'s was at 100 K.", "at_300_k_w_per_m_k": 0.659, "along_x_y_and_z_at_300_k_w_per_m_k": [0.627, 0.669, 0.682], "by_temperature_w_per_m_k": {"100 K": 0.39, "150 K": 0.502, "200 K": 0.575, "250 K": 0.625, "300 K": 0.659, "400 K": 0.702, "500 K": 0.726, "600 K": 0.741}}, "dielectric_response": {"method": "Perturbation theory in r²SCAN+rVV10 by our DFT code, on a shifted 2×2×2 mesh, with the ions' part from the harmonic modes at Γ. One soft mode can dominate that part in a cell.", "known_error": "These weren't themselves checked against measurements. In 356 oxide cells both constants were a median 2% above those of a method in VASP, whose static constant erred by about 25% against measured oxides. That one was 1.6 to 1.8 times too high for five of nine films with much La or Zr, and only 0.4 to 0.6 of the four highest measured constants, those of Nb₂O₅, SrTa₂O₆, LaLuO₃ and a bismuth borate.", "electronic_dielectric_constant": 3.8, "static_dielectric_constant": 11.6, "mean_born_charges_e": {"In": 3.28, "O": -1.99, "Si": 3.26, "Sn": 3.91, "Zn": 2.21}}, "run_times": ["r²SCAN+rVV10 relaxation, perturbation theory with a field and Allen–Feldman sums in our DFT code (103 atoms): 691 s on 16 vCPUs (AMD EPYC)."]}